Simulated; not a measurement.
{"formula": "C4H4BrN2O3Rb", "space_group": "P2_1/c", "property": "band gap", "method": {"name": "HSE06, without phonons or spin–orbit coupling, but for the values that name the coupling", "program": "dft", "known_error": "In our tests on crystals other than halides to which it gave 4 to 6 eV, HSE06 missed 14 measured band gaps by 0.4 eV on average, nearly always too narrow, and 28 edges of absorption by as much, either way."}, "notes": ["Coordinates of k are in the reciprocal axes of the conventional cell."], "structure": {"cell": {"a": 8.805, "b": 8.785, "c": 13.134, "beta": 130.74}, "sites": [["Rb", "4e", 0.1536, 0.1094, 0.3722], ["C", "4e", 0.2254, 0.6398, 0.6629], ["C", "4e", 0.3313, 0.5108, 0.5541], ["C", "4e", 0.34, 0.7231, 0.1792], ["C", "4e", 0.3979, 0.7174, 0.0946], ["O", "4e", 0.1326, 0.634, 0.7023], ["O", "4e", 0.3535, 0.1094, 0.0171], ["O", "4e", 0.4578, 0.6022, 0.0789], ["N", "4e", 0.2416, 0.5138, 0.6084], ["N", "4e", 0.3923, 0.6466, 0.5407], ["H", "4e", 0.1892, 0.0897, 0.1125], ["H", "4e", 0.2645, 0.6179, 0.1681], ["H", "4e", 0.4826, 0.7282, 0.2837], ["H", "4e", 0.4675, 0.6395, 0.5054], ["Br", "4e", 0.1207, 0.1736, 0.6366]], "relaxed_in": "r²SCAN+rVV10", "starting_structure": "a measured one from the Crystallography Open Database"}, "values": {"band_gap_eV": 4.41, "gap_type": "direct", "valence_top_at": "zone-boundary point k = (0.5, 0, 0)", "conduction_bottom_at": "zone-boundary point k = (0.5, 0, 0)", "least_direct_gap_eV": 4.41, "band_gap_with_spin_orbit_eV": 4.33}, "ground_state": {"method": "r²SCAN+rVV10", "program": "dft", "energy_above_hull_meV_per_atom": 83, "band_gap_eV": 3.54, "magnetic_order": "none"}, "notes_on_the_results": {"notes": ["The conduction bands are as low at Γ, to within 0.01 eV.", "The gap with spin–orbit coupling is HSE06's, less the 0.08 eV that the coupling takes from the gap in r²SCAN on this structure."]}, "run_times": {"this_property": ["HSE06 single point with band energies (60 atoms, 8 k-points, bands at 6 k-points): 30 s on 32 vCPUs (AMD EPYC).", "r²SCAN single point, 2 runs (60 atoms): 11 s (16 k-points) and 28 s (54 k-points) on 16 vCPUs (AMD EPYC).", "r²SCAN single point with band energies, 2 runs (60 atoms, 16 k-points): 20 s (bands at 30 k-points) and 25 s (bands at 63 k-points) on 16 vCPUs (AMD EPYC).", "r²SCAN+SOC single point with band energies (60 atoms, 16 k-points, with a search for the band edges over many further k-points): 40 s on 16 vCPUs (AMD EPYC).", "Together these used 49 vCPU-minutes.", "Of these, the runs added for a study of the band edges with spin–orbit coupling (methods run: r²SCAN, r²SCAN+SOC) used 33 vCPU-minutes.", "A calculation may also rest on runs that weren't added for it."]}}